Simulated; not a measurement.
{"material": "amorphous SiO₂/largely crystalline HfO₂ with an oxide layer of 75% Ce and 25% Sr", "family": "dipole layers between amorphous silica and largely crystalline hafnia", "design": {"dopant": "Sr", "codopant": "Ce", "share": 75}, "added_cations_1e14_per_cm2": {"Ce": 5.44, "Sr": 1.81}, "method": "Learned potentials made this structure. NEP89 quenched the two films, and PET-MAD relaxed them, and then, with every mass set to 25 u, melted the middle of the stack at 5000 K, held it at 3200 K for 4.5 ps, cooled it to 1400 K in 9 ps and then to 100 K, and relaxed it. r²SCAN at 500 eV (PAW, Γ point, dipole correction) then relaxed it for up to 12 steps, towards 0.12 eV/Å. Atoms tagged 0 stayed where the potentials put them, and those tagged 2 moved as one body. The undoped stacks' and crystalline oxides' values were calculated beforehand in the DFT code, with the same PAW files. A threshold shift is the vacuum step of a blank, which is the same stack with a layer of HfO₂, less this stack's.", "check_against_measurements": "This method missed its check: for six elements, differences between mean shifts were 0.32 V off, where 0.25 was allowed and predicting no change gives 0.44. That supports a large change's direction, and not its size. The other quantities are unchecked. No measured shift was compared for Ce. Measured with Sr alone, in other stacks: the most negative of five caps of unknown dose (Kirsch et al., Applied Physics Letters, 2008), whose shifts were 0.25 to 0.6 V in size (Sivasubramani et al., VLSI Symposium 2007).", "limits": "There is no silicon channel, gate metal or fixed charge, and the layer was put at the interface by hand. The potentials have no explicit long-range electrostatics. PET-MAD's energies favour large dipoles more than r²SCAN's do, so it probably exaggerates differences between layers. The slab's free faces can set its gap. The melt's height is fixed by an assumed volume for each oxide, which the added thickness mostly repeats.", "note": "This is one small glass. Its step scatters from glass to glass by 0.6 to 1.2 V, depending on the layer, so only the mean of many is a prediction. A state's shares are as the DFT code divides it among the atoms, and another division would give other shares.", "zero_of_the_shifts": "The blank only adds HfO₂ to HfO₂, which should shift nothing, yet its vacuum step lies 0.26 ± 0.05 V from that of the stack with no layer, for an unknown cause. So the zero of these shifts is unsure by about that much, and those from the blank were mostly more negative than the measured ones.", "threshold_shift_of_all_cells_V": {"mean": -0.599, "standard_error": 0.063, "cells": 122, "mean_from_the_stack_with_no_layer": -0.347}, "r2SCAN": {"vacuum_step_hafnia_less_silica_eV": -1.171, "slab_gap_eV": 1.47, "highest_filled_state_shares": {"Si": 0.0, "O": 0.95, "Hf": 0.04, "Sr": 0.0, "Ce": 0.0}, "lowest_empty_state_shares": {"Si": 0.0, "O": 0.04, "Hf": 0.0, "Sr": 0.0, "Ce": 0.95}, "threshold_shift_V": -0.912, "largest_force_left_eV_per_angstrom": 0.101, "dopants": {"Ce": {"effective_coordination_number": 4.74, "oxygen_bond_angstrom": 2.212, "share_of_its_oxygens_on_Si": 0.46, "share_of_its_oxygens_on_Hf": 0.54}, "Sr": {"effective_coordination_number": 4.97, "oxygen_bond_angstrom": 2.533, "share_of_its_oxygens_on_Si": 0.45, "share_of_its_oxygens_on_Hf": 0.55}}, "Si_O_Si_bridges": 40, "oxygens_on_one_Si": 16, "O_O_bonds": 0}, "structure_from_the_learned_potentials": {"cell_angstrom": [10.5, 10.5, 30.0], "elements": "Si Si Si O O Si O Si O O O O O Si O Si O Si O O O Si O O Si O O O O O Si Si Si O Si Si O Si O O O O Si O Si O O O O O Si Si O O O Si Si O O O Si O O Si O O O O O O O O Hf O O O Hf O O O O O O O O O O O Hf Hf O O O O Hf O Hf Hf Hf Hf Hf O O O O Hf O Hf O Hf Hf O O O O Hf O O Hf O Hf Hf Hf O O Hf Hf O Hf Hf O O O O Hf O O O O O O O O O O O O O Sr O O Sr O O Ce O O Ce O Ce O O Ce O Ce Ce", "tags": "1000001001111010101000100000111111001100000110100011111111101111011010001222122122122221111112211121212112121222112111222112211122122121112212211111111111111111111111", "positions_angstrom": [[6.948, 3.985, 15.171], [4.351, 6.326, 9.08], [2.448, 8.462, 8.231], [2.838, 4.144, 6.391], [7.627, 9.33, 5.534], [5.653, 1.527, 7.981], [4.968, 0.902, 9.276], [7.677, 0.293, 6.228], [6.146, 0.677, 6.661], [7.69, 7.991, 13.739], [7.537, 1.253, 18.148], [4.095, 6.278, 10.675], [7.381, 5.606, 14.806], [7.079, 5.138, 6.334], [6.125, 3.396, 13.881], [1.261, 4.443, 6.641], [6.032, 6.256, 12.55], [0.442, 7.311, 6.582], [3.583, 8.508, 16.618], [1.574, 8.473, 6.848], [0.241, 3.421, 5.84], [9.214, 2.897, 6.156], [2.359, 4.033, 10.645], [8.537, 1.519, 5.497], [8.112, 7.9, 6.164], [5.745, 7.101, 8.922], [7.882, 7.853, 7.785], [10.353, 6.924, 8.033], [0.167, 6.212, 10.774], [0.225, 2.794, 10.101], [0.735, 9.212, 10.67], [10.253, 1.381, 10.668], [10.29, 5.828, 12.324], [9.79, 8.591, 10.238], [7.291, 6.694, 8.774], [4.309, 4.074, 7.07], [4.862, 2.507, 18.828], [7.434, 6.427, 13.359], [3.362, 9.729, 8.579], [4.557, 2.524, 7.382], [8.149, 4.062, 5.772], [8.451, 0.153, 7.646], [8.473, 1.536, 8.514], [0.731, 0.235, 10.069], [3.383, 0.628, 9.499], [7.405, 5.312, 7.925], [1.668, 8.318, 9.669], [3.285, 7.091, 8.146], [7.002, 2.208, 8.584], [9.685, 7.836, 5.729], [4.926, 9.411, 16.419], [6.978, 9.363, 14.31], [8.341, 6.557, 9.945], [5.44, 8.524, 11.247], [8.773, 1.191, 10.056], [1.579, 3.316, 9.413], [2.0, 4.047, 12.238], [7.972, 10.287, 15.146], [2.485, 1.963, 9.032], [4.376, 4.826, 8.504], [4.856, 7.136, 11.817], [10.133, 1.339, 12.256], [0.441, 6.767, 13.464], [9.876, 7.079, 9.634], [0.984, 4.418, 8.261], [6.269, 10.325, 13.175], [8.169, 3.023, 15.532], [9.368, 2.627, 7.754], [0.416, 4.333, 12.495], [7.318, 6.586, 5.599], [1.026, 5.926, 6.003], [5.529, 4.662, 6.144], [9.7, 9.7, 19.927], [3.831, 6.388, 22.68], [6.318, 1.141, 24.439], [3.831, 9.887, 22.682], [0.535, 2.666, 20.029], [6.36, 6.388, 22.483], [1.113, 6.384, 22.504], [4.824, 1.102, 20.91], [6.317, 4.639, 24.437], [3.518, 1.134, 24.5], [2.276, 1.581, 20.755], [8.758, 8.136, 24.503], [1.072, 4.634, 24.46], [6.318, 8.144, 24.433], [9.087, 2.881, 22.688], [9.17, 6.622, 19.405], [0.587, 6.244, 20.132], [2.301, 4.651, 17.531], [4.325, 8.358, 20.868], [5.86, 7.028, 19.488], [7.599, 9.725, 19.965], [6.36, 9.895, 22.478], [2.37, 6.385, 24.083], [5.969, 8.849, 17.573], [3.848, 6.371, 20.107], [3.702, 3.047, 20.341], [10.205, 1.132, 22.983], [3.583, 1.504, 17.512], [7.611, 9.886, 24.067], [0.655, 5.47, 18.203], [1.114, 9.886, 22.502], [10.173, 2.3, 18.301], [7.634, 3.829, 19.839], [2.369, 2.883, 24.083], [1.989, 0.398, 17.065], [10.202, 4.632, 22.985], [2.202, 7.407, 19.409], [7.61, 6.385, 24.07], [2.369, 9.885, 24.084], [9.087, 9.884, 22.686], [3.172, 3.048, 16.312], [2.017, 5.281, 15.668], [6.362, 2.884, 22.48], [2.925, 10.201, 20.69], [3.926, 5.673, 18.139], [4.844, 0.501, 16.354], [7.61, 2.882, 24.069], [3.518, 8.135, 24.499], [4.949, 4.637, 22.964], [1.789, 9.09, 17.73], [7.479, 5.756, 19.596], [1.115, 2.879, 22.501], [3.833, 2.886, 22.684], [4.426, 9.797, 12.435], [5.784, 9.094, 19.535], [2.433, 4.897, 20.318], [4.948, 8.139, 22.961], [4.95, 1.137, 22.963], [4.914, 4.664, 20.827], [1.074, 8.136, 24.46], [8.756, 4.632, 24.501], [5.693, 8.733, 15.13], [10.203, 8.135, 22.985], [3.175, 10.201, 13.973], [9.908, 1.113, 20.763], [10.34, 4.436, 20.801], [1.074, 1.137, 24.46], [8.76, 1.132, 24.502], [1.313, 9.888, 19.625], [9.088, 6.384, 22.691], [3.517, 4.636, 24.498], [9.978, 9.429, 17.967], [2.274, 2.918, 18.73], [8.675, 5.776, 12.564], [10.434, 1.13, 15.018], [10.35, 8.105, 20.916], [9.549, 6.842, 16.892], [5.731, 4.237, 16.227], [4.371, 6.147, 15.049], [8.024, 1.683, 13.416], [7.396, 5.851, 17.638], [1.051, 8.016, 16.187], [1.374, 0.65, 13.558], [2.903, 5.186, 12.99], [3.938, 10.116, 18.923], [9.23, 1.144, 16.763], [1.076, 9.313, 12.231], [3.974, 4.01, 14.527], [3.327, 0.319, 11.099], [2.445, 2.702, 13.068], [5.561, 6.429, 16.729], [3.795, 7.831, 12.871], [6.983, 1.923, 19.955], [2.255, 7.166, 14.553]]}, "structure_after_r2SCAN": {"cell_angstrom": [10.5, 10.5, 30.0], "elements": "Si Si Si O O Si O Si O O O O O Si O Si O Si O O O Si O O Si O O O O O Si Si Si O Si Si O Si O O O O Si O Si O O O O O Si Si O O O Si Si O O O Si O O Si O O O O O O O O Hf O O O Hf O O O O O O O O O O O Hf Hf O O O O Hf O Hf Hf Hf Hf Hf O O O O Hf O Hf O Hf Hf O O O O Hf O O Hf O Hf Hf Hf O O Hf Hf O Hf Hf O O O O Hf O O O O O O O O O O O O O Sr O O Sr O O Ce O O Ce O Ce O O Ce O Ce Ce", "tags": "1000001001111010101000100000111111001100000110100011111111101111011010001222122122122221111112211121212112121222112111222112211122122121112212211111111111111111111111", "positions_angstrom": [[6.944, 3.941, 15.094], [4.351, 6.326, 9.08], [2.448, 8.462, 8.231], [2.838, 4.144, 6.391], [7.627, 9.33, 5.534], [5.653, 1.527, 7.981], [4.973, 0.9, 9.276], [7.677, 0.293, 6.228], [6.146, 0.677, 6.661], [7.712, 7.953, 13.658], [7.451, 1.228, 18.031], [4.081, 6.262, 10.668], [7.367, 5.574, 14.768], [7.079, 5.138, 6.334], [6.147, 3.372, 13.781], [1.261, 4.443, 6.641], [6.024, 6.216, 12.517], [0.442, 7.311, 6.582], [3.538, 8.459, 16.479], [1.574, 8.473, 6.848], [0.241, 3.421, 5.84], [9.214, 2.897, 6.156], [2.364, 4.016, 10.616], [8.537, 1.519, 5.497], [8.112, 7.9, 6.164], [5.745, 7.101, 8.922], [7.882, 7.853, 7.785], [10.353, 6.924, 8.033], [0.168, 6.161, 10.743], [0.232, 2.771, 10.075], [0.752, 9.187, 10.677], [10.269, 1.358, 10.647], [10.274, 5.778, 12.287], [9.807, 8.56, 10.271], [7.291, 6.694, 8.774], [4.309, 4.074, 7.07], [4.816, 2.446, 18.727], [7.431, 6.385, 13.309], [3.362, 9.729, 8.579], [4.557, 2.524, 7.382], [8.149, 4.062, 5.772], [8.451, 0.153, 7.646], [8.473, 1.536, 8.514], [0.743, 0.206, 10.063], [3.384, 0.632, 9.477], [7.405, 5.312, 7.925], [1.681, 8.302, 9.672], [3.285, 7.091, 8.146], [7.002, 2.208, 8.584], [9.685, 7.836, 5.729], [4.89, 9.348, 16.287], [6.989, 9.327, 14.209], [8.34, 6.557, 9.944], [5.448, 8.495, 11.214], [8.782, 1.173, 10.053], [1.579, 3.303, 9.388], [1.999, 4.028, 12.201], [7.981, 10.248, 15.048], [2.483, 1.956, 8.999], [4.376, 4.826, 8.504], [4.855, 7.118, 11.799], [10.179, 1.325, 12.235], [0.403, 6.725, 13.426], [9.877, 7.06, 9.631], [0.984, 4.418, 8.261], [6.296, 10.308, 13.084], [8.173, 2.989, 15.445], [9.368, 2.627, 7.754], [0.413, 4.288, 12.471], [7.318, 6.586, 5.599], [1.026, 5.926, 6.003], [5.529, 4.662, 6.144], [9.65, 9.643, 19.818], [3.758, 6.32, 22.561], [6.245, 1.074, 24.32], [3.758, 9.82, 22.563], [0.483, 2.608, 19.945], [6.287, 6.321, 22.363], [1.04, 6.316, 22.384], [4.772, 1.019, 20.783], [6.244, 4.572, 24.317], [3.445, 1.066, 24.381], [2.222, 1.504, 20.654], [8.684, 8.068, 24.383], [0.999, 4.567, 24.34], [6.245, 8.077, 24.313], [9.014, 2.813, 22.569], [9.118, 6.565, 19.279], [0.532, 6.18, 20.035], [2.246, 4.562, 17.43], [4.271, 8.298, 20.748], [5.801, 6.962, 19.36], [7.53, 9.686, 19.816], [6.286, 9.827, 22.359], [2.296, 6.317, 23.964], [5.905, 8.776, 17.461], [3.793, 6.301, 19.999], [3.641, 2.977, 20.239], [10.132, 1.065, 22.864], [3.53, 1.424, 17.41], [7.537, 9.818, 23.948], [0.611, 5.381, 18.104], [1.041, 9.818, 22.383], [10.102, 2.244, 18.233], [7.592, 3.801, 19.805], [2.296, 2.816, 23.963], [1.946, 0.322, 16.927], [10.129, 4.565, 22.866], [2.149, 7.346, 19.305], [7.537, 6.318, 23.95], [2.296, 9.818, 23.964], [9.014, 9.816, 22.567], [3.141, 2.967, 16.202], [1.999, 5.22, 15.58], [6.289, 2.816, 22.361], [2.857, 10.128, 20.588], [3.862, 5.599, 18.022], [4.817, 0.44, 16.263], [7.537, 2.814, 23.95], [3.444, 8.067, 24.38], [4.876, 4.57, 22.844], [1.741, 9.03, 17.64], [7.435, 5.716, 19.553], [1.042, 2.812, 22.381], [3.76, 2.819, 22.565], [4.442, 9.785, 12.372], [5.72, 9.032, 19.42], [2.379, 4.829, 20.222], [4.875, 8.071, 22.842], [4.877, 1.07, 22.844], [4.863, 4.588, 20.706], [1.0, 8.069, 24.341], [8.683, 4.564, 24.381], [5.691, 8.692, 15.009], [10.13, 8.068, 22.866], [3.232, 10.237, 13.923], [9.854, 1.05, 20.662], [10.272, 4.385, 20.695], [1.001, 1.069, 24.341], [8.687, 1.064, 24.382], [1.246, 9.834, 19.516], [9.014, 6.317, 22.571], [3.443, 4.569, 24.379], [9.923, 9.382, 17.858], [2.228, 2.835, 18.628], [8.659, 5.698, 12.524], [10.418, 1.141, 14.968], [10.27, 8.042, 20.795], [9.519, 6.703, 16.768], [5.712, 4.148, 16.142], [4.354, 6.083, 15.006], [8.029, 1.668, 13.292], [7.34, 5.733, 17.584], [1.01, 7.933, 16.118], [1.389, 0.63, 13.562], [2.885, 5.18, 12.943], [3.859, 10.049, 18.803], [9.176, 1.086, 16.677], [1.118, 9.284, 12.233], [3.988, 3.961, 14.447], [3.323, 0.322, 11.076], [2.474, 2.69, 13.021], [5.54, 6.362, 16.686], [3.803, 7.822, 12.851], [6.898, 1.89, 19.842], [2.243, 7.119, 14.493]]}, "run_times": ["melt and quench of 2 cells with the learned potential PET-MAD, 64 runs (166 atoms): 2,033 to 5,588 s each on 4 vCPUs (AMD EPYC, Intel Xeon).", "r²SCAN relaxation, 128 runs (166 atoms): 487 to 14,001 s each on 16 vCPUs (AMD EPYC, Intel Xeon).", "HSE06 single point, 4 runs (166 atoms): 531 to 1,068 s each on 16 vCPUs (AMD EPYC, Intel Xeon)."]}